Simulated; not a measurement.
{"formula": "CrPt6Sn", "space_group": "P4/mmm", "property": "electric field gradients and quadrupole couplings", "method": {"name": "r²SCAN", "program": "dft", "known_error": "These runs use the DFT code's usual PAW data, as the ground state did."}, "notes": ["The gradients are for atoms at rest. Vzz is the tensor's principal value of largest size. A coupling is the size of eQVzz/h, for the isotope's tabulated quadrupole moment Q (Stone, IAEA, INDC(NDS)-0833, 2021). A site's number counts its element's sites in the structure's order.", "Spin–orbit coupling is left out, which can move the gradients at and beside Pt and Sn. In our tests it moved some heavy elements' by next to nothing, and Bi's in Bi₂Se₃ by over half.", "The gradients are those of the magnetic state, whose order, uneven filling of the orbitals or slight distortion can give a site a gradient or an asymmetry that the structure's symmetry forbids. Where it makes a site's atoms differ, the largest is given. An NQR line leaves out the hyperfine field of that order, which would split it.", "The remaining notes are on the crystal's structure and ground state.", "r²SCAN puts the magnetic metals Cr, Fe and Co too low in energy beside many of their compounds, so one that has been made can seem unstable, most of all where that element is among its competing phases.", "r²SCAN can give a metal moments that are too large, or that the real one lacks, and can choose the wrong order."], "caution": "Some of these results are doubtful; see the notes after them.", "structure": {"cell": {"a": 3.962, "c": 7.94}, "sites": [["Cr", "1a", 0, 0, 0], ["Pt", "1c", 0.5, 0.5, 0], ["Pt", "1d", 0.5, 0.5, 0.5], ["Pt", "4i", 0, 0.5, 0.2412], ["Sn", "1b", 0, 0, 0.5]], "relaxed_in": "r²SCAN", "starting_structure": "a calculated one from the Alexandria database"}, "values": {"sites": {"Cr": {"Vzz_1e21_V_per_m2": -0.75, "asymmetry": 0.0, "isotope": "53Cr", "quadrupole_coupling_size_MHz": 2.73, "highest_NQR_line_MHz": 1.37}, "Pt1": {"Vzz_1e21_V_per_m2": -3.83, "asymmetry": 0.0, "Vzz_axis": "along c"}, "Pt2": {"Vzz_1e21_V_per_m2": -15.2, "asymmetry": 0.0, "Vzz_axis": "along c"}, "Pt3": {"Vzz_1e21_V_per_m2": -8.73, "asymmetry": 0.1, "Vzz_axis": "at right angles to c"}, "Sn": {"Vzz_1e21_V_per_m2": 0.95, "asymmetry": 0.0}}}, "ground_state": {"method": "r²SCAN", "program": "dft", "energy_above_hull_meV_per_atom": 22, "magnetic_order": "ferromagnetic"}, "notes_on_the_results": {"notes": ["By Löwdin's projections in the DFT code, Pt1's d orbitals hold 8.96 electrons, and dxy + dx²−y² − (dxz + dyz)/2 − dz² is +0.06, with z along the axis of Vzz; Pt2's d orbitals hold 9.07 electrons, and dxy + dx²−y² − (dxz + dyz)/2 − dz² is +0.01, with z along the axis of Vzz; Pt3's d orbitals hold 9.01 electrons, and dxy + dx²−y² − (dxz + dyz)/2 − dz² is +0.05, with z along the axis of Vzz. These counts move charge from anions to cations, so they compare only between sites with like neighbours, and to about 0.03 electron. A positive imbalance makes Vzz more positive, but uneven p orbitals, which aren't counted, often outweigh it.", "The gradient at Pt1, Pt2 and Pt3 is what is left of large parts that cancel.", "At Cr and Sn, a coarser mesh of k-points may change the gradient by up to a quarter, or by 0.04 × 10²¹ V/m² where it is small.", "We haven't compared a gradient at Pt1, Pt2 and Pt3 with measurement, so the known error doesn't cover it."]}, "run_times": {"this_property": ["r²SCAN single point with electric field gradients (8 atoms, 3,150 k-points, spin-polarised): 86 s on 16 vCPUs (Intel Xeon).", "r²SCAN single point with electric field gradients on a coarser k-mesh as a check (8 atoms, 1,536 k-points, spin-polarised): 3.0 min on 4 vCPUs (Intel Xeon).", "r²SCAN single point (8 atoms, 810 k-points, spin-polarised): 82 s on 4 vCPUs (AMD EPYC).", "Together these used 41 vCPU-minutes."]}}